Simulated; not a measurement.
{"step": "N• + H₂ → N–H + H", "site": "a dangling bond on N, backed by two Si", "place": "1.9 Å into the amorphous SiO₂ from interface 2, Si(001) under nitrided SiO₂", "stack": "nitrided SiO₂ on Si(001)", "series": ["the step X• + H₂ → X–H + H (X is the site's own atom), at the dangling bonds in a stack of nitrided SiO₂ on Si(001)"], "model": "The clean cell has 262 atoms and is 12.2 × 12.2 Å in the plane. It repeats 18 Å of Si and 12 Å of amorphous SiO₂, with no vacuum. In the plane the Si has r²SCAN's lattice constant (a = 5.444 Å). The film is one small, fully bonded network of about 2.3 g/cm³, which stands in for the glass. It has six N atoms near interface 1 and three near interface 2, but its band edges and permittivity are taken as the pure oxide's. The channel's atoms with one, two and three bonds to O or N number 4, 4 and 2 at interface 1, and 4, 6 and 1 at interface 2. The cell is one of 48 networks that were annealed by switching bonds under a model of springs, with five H atoms on chosen sorts of site. The learned potential PET-MAD relaxed the lowest, and r²SCAN chose among eight for a low energy, a clean gap, a small field in the channel and a usual density. The cell was aged until 47 anneals and pushes with PET-MAD proposed nothing that r²SCAN put 0.01 eV lower. r²SCAN then relaxed its atoms and its period. A real interface has many local structures, and this is only one.", "method": "Plane-wave PAW DFT in our DFT code, with waves that fade out about a cutoff of 510 eV and end at 561, the one k-point (¼, ¼, ¼) and 0.01 eV of Gaussian smearing. A model of springs sketched routes for this step, with its possible partners and the sides from which they meet. PET-MAD and another learned potential followed those, and proposed 3 routes. The meta-GGA r²SCAN took a single point at each one's top, and relaxed the ends of each, with all atoms free in a fixed lattice. It ran a climbing-image nudged elastic band of five inner images on 3 of them, and the one with about the lowest top is given, with a preference for the named bonds and for low ends. That path dipped under an end, so it was run again from the dip. The screened hybrid HSE06 then relaxed that route's ends and band again. The values in the double range-separated hybrid HISS and the long-range corrected hybrid LC-ωPBE are single points on HSE06's structures. The values in r²SCAN+rVV10 and the GGA RPBE are single points on r²SCAN's structures. The periodic images of each stage's fitted dipole are removed by this study's own model of layered dielectrics. Every functional's start, top and end were solved with a search for lower electronic states. This is one step at one site of one model, and another mechanism can be lower. The energies have no vibrations, tunnelling or temperature.", "known_errors": "Against 10 measured activation energies of H₂'s reaction with dangling bonds and of the H's loss, with zero-point terms, HSE06 was 0.35 eV off on average (16% of their size). That missed our marks, but beat predicting no change between like cases. The others' mean misses were: HISS 0.36 eV (17%), r²SCAN 0.39 eV (18%). At the Si and Ge of a channel, its barriers counted from H₂ in the gas were on average 0.33 eV too low (21%), and its energies to free an H atom 0.48 eV too high (18%). Some of the measured barriers count from H₂ dissolved in the oxide, which could move that first error by 0.1 eV (6%) either way. Those are all in Si, SiGe, SiC or SiO₂, and no other material's, passivant's or step's energy was checked. In 162 cases drawn at random, a wider search from another seed found a top over 0.1 eV lower in r²SCAN for 11, by up to 1.05 eV (65% of its barrier). In 124 cases, VASP's r²SCAN barrier on the same structures differed by 0.01 eV on average (0.9%). A site alone was relaxed once from the clean stack's structure, with no search for lower forms. ", "notes": ["In HSE06 and r²SCAN the H that is given off ends bonded to H136, and not as a free atom.", "In HSE06, HISS, r²SCAN, r²SCAN+rVV10 and RPBE the start has a hole in the stack's own bands, or on atoms further from the site. Its energy then may depend on this thin cell, so no barrier or reaction energy uses it.", "In HSE06, HISS, LC-ωPBE, r²SCAN, r²SCAN+rVV10 and RPBE the end has spin or a change of bonds elsewhere in the stack. Its energy then depends on this thin cell, so no barrier or reaction energy uses it.", "In LC-ωPBE the start has spin or a change of bonds elsewhere in the stack. Its energy then depends on this thin cell, so no barrier or reaction energy uses it."], "conventions": "The reaction energy is the end's less the start's. Each is this route's own local minimum, with the reactants or the products side by side, and their lowest form can lie well under it. Atoms keep their numbers in the clean stack, but for added ones and the site's own H, which follow those, and z runs across the layers. Each near atom is given in one periodic image, so a bond may cross the cell's edge. An IAO charge is an atom's charge in our DFT code's intrinsic atomic orbitals.", "bonds_in_HSE06": {"broken": ["Si5–H136", "H263–H264"], "formed": ["H136–H264", "N145–H263"]}, "eV over the neutral dangling bond alone and H₂ in the gas": {"top": {"HSE06": 0.6, "HISS": 0.62, "LC-ωPBE": 0.67}}, "eV over the neutral passivated site alone and a free H atom": {"top": {"HSE06": 1.24, "HISS": 1.32, "LC-ωPBE": 1.39, "r²SCAN": 0.89, "r²SCAN+rVV10": 0.82, "RPBE": 1.01}}, "reaction_energy_between_the_separated_parts_eV": {"HSE06": -0.64, "HISS": -0.7, "LC-ωPBE": -0.72}, "paths": {"HSE06": {"distance_along_it_angstrom": [0.0, 1.1, 3.31, 4.59, 5.96, 6.82, 8.33], "uncorrected_energy_eV": [0.0, 0.01, 0.7, -0.47, -0.47, -1.44, -1.52], "lengths_angstrom": {"Si5–H136": [1.48, 1.48, 1.49, 1.48, 1.51, 2.41, 3.51], "H136–H264": [2.91, 2.56, 3.89, 2.92, 1.58, 0.75, 0.74], "N145–H263": [3.75, 2.81, 1.58, 1.01, 1.01, 1.01, 1.01], "H263–H264": [0.74, 0.74, 0.79, 2.38, 3.65, 3.71, 3.12]}}, "r²SCAN": {"distance_along_it_angstrom": [0.0, 1.08, 3.27, 4.73, 6.09, 7.9, 8.57], "uncorrected_energy_eV": [0.0, 0.0, 0.84, -0.15, -0.3, -1.22, -1.23], "lengths_angstrom": {"Si5–H136": [1.48, 1.49, 1.49, 1.49, 1.65, 3.06, 3.6], "H136–H264": [2.97, 2.57, 3.81, 2.7, 1.19, 0.74, 0.74], "N145–H263": [3.67, 2.77, 1.39, 1.01, 1.01, 1.01, 1.01], "H263–H264": [0.74, 0.74, 0.88, 2.56, 3.81, 2.91, 2.98]}}}, "hydrogen's_vibrations_in_r²SCAN": {"moving_atoms_with_all_others_held": ["H136", "H263", "H264"], "harmonic_modes_per_cm": {"start": [177, 251, 268, 315, 353, 599, 626, 2179, 4390], "top": ["1080i", 423, 563, 603, 620, 960, 1200, 2057, 2162], "end": [149, 164, 246, 266, 289, 418, 1126, 3429, 4394]}, "zero_point_energy_to_add_eV": {"barrier": {"H": -0.035, "D": -0.025}, "reverse_barrier": {"H": -0.117, "D": -0.083}, "reaction_energy": {"H": 0.082, "D": 0.058}}}, "electrons_in_HSE06": {"gap of Si, eV": 1.13, "start": {"iao_charges": {"H263": -0.01, "H264": 0.01, "N145": -1.23}, "hirshfeld_spins": {"Si19": 0.04, "Si17": 0.04, "Si4": 0.03, "Si7": 0.03}}, "top": {"iao_charges": {"H263": 0.06, "H264": 0.04, "N145": -0.89}, "hirshfeld_spins": {"N145": 0.58, "H264": 0.16}, "localised orbitals over the valence edge of Si": [{"eV": 0.3, "spin": "down", "filling": 0.0, "largest_shares": {"N145": 0.51, "H264": 0.19, "H263": 0.09}}]}, "end": {"iao_charges": {"H263": 0.33, "H264": 0.0, "N145": -1.08}, "hirshfeld_spins": {"Si5": 0.59}}}, "ends_in_HSE06": {"start": [{"atom": "H263", "bonds_angstrom": {"H264": 0.744}}, {"atom": "H264", "bonds_angstrom": {"H263": 0.744}}, {"atom": "N145", "bonds_angstrom": {"Si170": 1.625, "Si167": 1.629}, "bond_angles_degrees": [129.9]}], "end": [{"atom": "H263", "bonds_angstrom": {"N145": 1.011}}, {"atom": "H264", "bonds_angstrom": {"H136": 0.744}}, {"atom": "N145", "bonds_angstrom": {"H263": 1.011, "Si167": 1.703, "Si170": 1.707}, "bond_angles_degrees": [114.5, 115.3, 130.1]}]}, "near_atoms_in_HSE06_angstrom": {"start": {"H264": [-0.1, 1.03, 0.36], "H263": [-0.48, 1.66, 0.24], "N145": [1.55, -1.47, 0.56], "O256": [-0.5, -0.58, -2.24], "O242": [-1.42, -1.07, 1.66], "O261": [2.36, 0.59, -1.16], "Si167": [2.65, -0.32, 0.19], "O188": [0.69, 0.12, 2.8], "Si149": [-2.04, -0.1, -2.0], "Si154": [-2.47, -1.71, 0.62], "O225": [-2.04, 1.52, -1.97], "Si4": [-0.72, -0.61, 3.04], "O224": [2.82, 0.81, 1.41], "O217": [-1.83, -2.99, -0.16], "Si170": [1.74, -3.08, 0.71], "Si9": [2.26, 0.53, 2.89], "O238": [2.04, 3.12, -0.59], "H136": [-1.56, 3.09, 1.81], "O193": [0.64, -3.91, 1.63], "O259": [1.65, -3.92, -0.7], "O257": [4.17, -0.92, 0.06], "Si179": [1.47, 4.45, 0.07], "O258": [1.29, 4.22, 1.65], "Si5": [-2.48, 2.86, 2.95], "O239": [0.05, 4.8, -0.57], "O237": [3.17, -3.48, 1.5]}, "top, those over 0.1 Å from the start": {"H264": [0.0, 0.0, 0.0], "H263": [0.42, -0.63, 0.2], "N145": [1.72, -1.48, 0.51], "Si167": [2.78, -0.19, 0.19], "O188": [0.69, 0.07, 2.71]}, "end, those over 0.1 Å from the start": {"H264": [-0.23, 1.79, 0.78], "H263": [0.59, -1.19, 0.37], "N145": [1.55, -1.49, 0.44], "H136": [-0.71, 1.79, 0.22], "O257": [4.12, -1.03, 0.08], "O237": [3.18, -3.37, 1.49]}}, "other_routes_in_r²SCAN": ["Its top lies 0.05 eV over the given one's.", "Its top lies 0.00 eV over the given one's."], "run_times": ["r²SCAN relaxation in our DFT code (262 atoms): 54 s on 16 vCPUs (AMD EPYC).", "r²SCAN single point with a search for lower states in our DFT code, 5 runs (261 to 263 atoms): 115 to 474 s each on 16 vCPUs (AMD EPYC, Intel Xeon).", "sketches of the reaction's routes from a model of springs: 4 s on 2 vCPUs (AMD EPYC).", "searches for saddles and their ends with a learned potential, and not DFT (263 atoms): 19 s on one shared H100.", "r²SCAN single point in our DFT code, 3 runs (263 atoms): 66 to 100 s each on 16 vCPUs (AMD EPYC).", "r²SCAN relaxation of a reaction's end in our DFT code, 9 runs (261 to 263 atoms): 95 to 427 s each on 16 vCPUs (AMD EPYC).", "search of the reaction's routes with the learned potential PET-MAD (263 atoms): 980 s on 16 vCPUs (AMD EPYC).", "r²SCAN elastic band in our DFT code, 4 runs (263 atoms): 1,598 to 4,024 s each on 32 vCPUs (AMD EPYC, Intel Xeon).", "HSE06 relaxation in our DFT code (262 atoms): 19 s on one H200.", "HSE06 single point with a search for lower states in our DFT code, 3 runs (262 to 263 atoms): 33 to 50 s each on one H200.", "HSE06 relaxation of a reaction's end in our DFT code (263 atoms): 28 s on one H100.", "HSE06 relaxation of a reaction's end in our DFT code, 2 runs (261 to 263 atoms): 24 to 30 s each on one H200.", "HSE06 elastic band in our DFT code (263 atoms): 509 s on one H200.", "HSE06 single point with a search for lower states in our DFT code, 2 runs (261 to 263 atoms): 38 to 48 s each on one H100.", "HISS single point with a search for lower states in our DFT code, 2 runs (263 atoms): 55 to 58 s each on one H100.", "HISS single point with a search for lower states in our DFT code, 3 runs (261 to 263 atoms): 62 to 88 s each on one H200.", "RPBE single point with a search for lower states in our DFT code, 5 runs (261 to 263 atoms): 96 to 275 s each on 16 vCPUs (AMD EPYC, Intel Xeon).", "r²SCAN+rVV10 single point with a search for lower states in our DFT code, 5 runs (261 to 263 atoms): 92 to 417 s each on 16 vCPUs (AMD EPYC).", "LC-ωPBE single point with a search for lower states in our DFT code, 3 runs (262 to 263 atoms): 88 to 278 s each on one H100.", "LC-ωPBE single point with a search for lower states in our DFT code, 2 runs (261 to 263 atoms): 83 to 133 s each on one H200.", "r²SCAN displacements of hydrogen in our DFT code, 3 runs (263 atoms): 913 to 1,530 s each on 16 vCPUs (AMD EPYC)."]}